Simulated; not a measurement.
{"formula": "Mg5Al", "space_group": "P1", "property": "electric field gradients and quadrupole couplings", "method": {"name": "r²SCAN", "program": "dft", "known_error": "In our tests on 74 crystals, 83 quadrupole couplings of various elements lay typically 10% from the measured ones, and within 25% four times in five, though small ones can be far off."}, "notes": ["The gradients are for atoms at rest. Vzz is the tensor's principal value of largest size. A coupling is the size of eQVzz/h, for the isotope's tabulated quadrupole moment Q (Stone, IAEA, INDC(NDS)-0833, 2021). A site's number counts its element's sites in the structure's order."], "caution": "Some of these results are doubtful; see the notes after them.", "values": {"sites": {"Mg1": {"Vzz_1e21_V_per_m2": 0.19, "asymmetry": 0.25, "isotope": "25Mg", "quadrupole_coupling_size_MHz": 0.907, "highest_NQR_line_MHz": 0.269}, "Mg2": {"Vzz_1e21_V_per_m2": -0.11, "asymmetry": 0.39, "isotope": "25Mg", "quadrupole_coupling_size_MHz": 0.531, "highest_NQR_line_MHz": 0.155}, "Mg3": {"Vzz_1e21_V_per_m2": -0.15, "asymmetry": 0.93, "isotope": "25Mg", "quadrupole_coupling_size_MHz": 0.721, "highest_NQR_line_MHz": 0.193}, "Mg4": {"Vzz_1e21_V_per_m2": -0.08, "asymmetry": 0.76, "isotope": "25Mg", "quadrupole_coupling_size_MHz": 0.364, "highest_NQR_line_MHz": 0.1}, "Mg5": {"Vzz_1e21_V_per_m2": 0.13, "asymmetry": 0.14, "isotope": "25Mg", "quadrupole_coupling_size_MHz": 0.627, "highest_NQR_line_MHz": 0.187}, "Al": {"Vzz_1e21_V_per_m2": 0.63, "asymmetry": 0.8, "Vzz_axis": "along a (towards a neighbouring Al)", "isotope": "27Al", "quadrupole_coupling_size_MHz": 2.25, "highest_NQR_line_MHz": 0.615}}}, "structure": {"cell": {"a": 3.137, "b": 5.946, "c": 7.368, "alpha": 104.92, "beta": 89.82, "gamma": 105.25}, "sites": [["Mg", "1a", 0, 0, 0], ["Mg", "1a", 0.0479, 0.1016, 0.6179], ["Mg", "1a", 0.3243, 0.6491, 0.6762], ["Mg", "1a", 0.3763, 0.7564, 0.268], ["Mg", "1a", 0.6592, 0.3204, 0.3332], ["Al", "1a", 0.7172, 0.4358, 0.9466]], "relaxed_in": "r²SCAN", "starting_structure": "a calculated one from the Alexandria database"}, "ground_state": {"method": "r²SCAN", "program": "dft", "energy_above_hull_meV_per_atom": 31, "magnetic_order": "none"}, "notes_on_the_results": {"notes": ["At Al, a coarser mesh of k-points changes the gradient by 6%.", "By Löwdin's projections, Al's p orbital along the axis of Vzz holds 0.89 electrons, and the two across it 1.20 each on average. These counts move charge from anions to cations, so they compare only between sites with like neighbours, and to about 0.03 electron. In our tests such counts followed large changes of a gradient, but not always those of about 10%.", "At Mg1, Mg2, Mg3, Mg4 and Mg5, a coarser mesh of k-points may change the gradient by up to a quarter, or by 0.04 × 10²¹ V/m² where it is small.", "Where the asymmetry is near 1, Vzz's sign and axis say little.", "The remaining notes are on the crystal's structure and ground state.", "The crystal's structure is within 0.1 Å of space group Cm."]}, "run_times": {"this_property": ["r²SCAN single point with electric field gradients, 2 runs (6 atoms): 24 s (1,664 k-points) and 44 s (3,360 k-points) on 16 vCPUs (AMD EPYC).", "r²SCAN single point (6 atoms, 756 k-points): 15 s on 16 vCPUs (AMD EPYC).", "Together these used 22 vCPU-minutes."]}}